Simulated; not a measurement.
{"formula": "Cs3HgCl5", "space_group": "I4/mcm", "property": "relaxed structure and formation energy", "method": {"name": "r²SCAN+rVV10", "program": "dft"}, "notes": ["A learned potential took the relaxation's first steps, and DFT finished it. No distortion of lower symmetry was looked for, except any that an order of spins or orbitals brings, so the crystal may be unstable against one.", "The values with spin–orbit coupling rest on a further run, with no atom moved. All the others leave it out.", "The hull is built from a list of measured and predicted phases of these elements, in the same method. Most of those were relaxed by a learned potential and then loosely by DFT, which in a few left the potential's cell as it was.", "A label such as Cs1 counts that element's sites, in the structure's order.", "The formation energy is relative to bcc Cs, solid Hg and Cl₂ molecules.", "The gap of a halide in r²SCAN+rVV10 is typically 25 to 35% too narrow, by our tests."], "caution": "Some of these results are doubtful; see the notes after them.", "values": {"formation_energy_eV_per_atom": -1.868, "energy_above_hull_meV_per_atom": 9, "cohesive_energy_eV_per_atom": 2.94, "band_gap_eV": 3.11, "gap_is_direct": true, "least_direct_gap_eV": 3.11, "density_g_per_cm3": 4.16, "volume_Å3_per_atom": 34.47, "magnetic_order": "none", "formation_energy_with_spin_orbit_eV_per_atom": -1.868, "band_gap_with_spin_orbit_eV": 3.09, "least_direct_gap_with_spin_orbit_eV": 3.09, "dimensions_of_bonding": 3, "is_polar": false, "nearest_neighbours_Å": {"Hg–Cl": 2.5, "Cs–Cl": 3.34}, "neighbours": {"Cs1": "10 Cl (8 at 3.73 and 2 at 3.80 Å)", "Cs2": "8 Cl (2 at 3.34, 2 at 3.42 and 4 at 3.62 Å)", "Hg": "4 Cl at 2.50 Å [HgCl₄ tetrahedron]", "Cl1": "6 Cs (4 at 3.42 and 2 at 3.80 Å)", "Cl2": "1 Hg at 2.50 Å and 5 Cs (1 at 3.34, 2 at 3.62 and 2 at 3.73 Å)"}, "shortest_distances_of_other_pairs_Å": {"Cs–Cs": 3.94}, "lowest_mixture_of_other_formulas": [{"formula": "Cs2HgCl4", "space_group": "I4/mmm", "share_of_atoms": 0.778, "formation_energy_eV_per_atom": -1.745, "structure_is_by_analogy": true}, {"formula": "CsCl", "space_group": "Pm-3m", "share_of_atoms": 0.222, "formation_energy_eV_per_atom": -2.341, "structure_is_from": "the Materials Project"}], "energy_above_that_mixture_meV_per_atom": 9}, "structure": {"cell": {"a": 9.033, "c": 15.205}, "sites": [["Cs", "4a", 0, 0, 0.25], ["Cs", "8h", 0.1543, 0.6543, 0], ["Hg", "4b", 0, 0.5, 0.25], ["Cl", "4c", 0, 0, 0], ["Cl", "16l", 0.1555, 0.6555, 0.3493]], "relaxed_in": "r²SCAN+rVV10", "before_relaxation": {"source": "a calculated one from the Alexandria database", "space_group": "I4/mcm", "cell": {"a": 9.403, "c": 15.696}, "sites": [["Cs", "4a", 0, 0, 0.25], ["Cs", "8h", 0.1635, 0.6635, 0], ["Hg", "4b", 0, 0.5, 0.25], ["Cl", "4c", 0, 0, 0], ["Cl", "16l", 0.1486, 0.6486, 0.3506]]}}, "notes_on_the_results": {"notes": ["Another structure of this formula, one from the Materials Project in space group Pnma, lies 1 meV per atom below the crystal, which counts as a tie, and has nearly the same volume.", "The relaxed crystal is itself among the listed phases, one built by analogy with a form of Cs₃ZnCl₅.", "No moments survive from a start with parallel spins.", "The band gap is direct, at Γ."], "on_the_method": {"known_error": "On compounds with a large volume per atom in our tests, it missed measured formation enthalpies by 0.06 eV per atom and volumes by 1.7% on average. Its competing phases and elements may have used any of our builds. Put on one zero, their energies agreed within 0.13 meV per atom in nine of ten, but about one magnetic run in fifty ended in another state."}}, "run_times": {"relaxation_and_ground_state": ["The learned potential PET-MAD, first guess at the structure, which DFT may not use (18 atoms): 18 s on 4 vCPUs (AMD EPYC).", "r²SCAN+rVV10 single point, 3 runs (18 atoms): from 19 s (16 k-points) to 31 s (16 k-points, spin-polarised) on 4 vCPUs (Intel Xeon), summing to 72 s.", "r²SCAN+rVV10 relaxation (18 atoms, 16 k-points, 7 steps): 38 s on 16 vCPUs (Intel Xeon).", "r²SCAN+rVV10 single point with band energies (18 atoms, 16 k-points, bands at 37 k-points): 14 s on 16 vCPUs (Intel Xeon).", "r²SCAN+rVV10 single point with band energies (18 atoms, 16 k-points, bands at 3 k-points): 13 s on 4 vCPUs (Intel Xeon).", "r²SCAN+rVV10+SOC single point with band energies (18 atoms, 16 k-points, bands at 9 k-points): 29 s on 16 vCPUs (Intel Xeon).", "Together these used 28 vCPU-minutes."]}}